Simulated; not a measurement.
{"formula": "Tl4SiS4", "space_group": "Cc", "property": "piezoelectric response", "method": {"name": "r²SCAN+rVV10, from the Berry phases and stresses of strained cells, the Born charges and the vibrations at Γ, at 0 K, with the response to a field in r²SCAN", "program": "dft", "known_error": "In our tests of r²SCAN on three crystals like wurtzite, d₃₃ was 2 to 20% from the measured one, and a soft crystal's coefficients, or those whose electrons' and atoms' parts largely cancel, can be much further off."}, "notes": ["The coefficients are the independent ones of one domain, in Voigt's notation, with x along a and y in the plane of a and b. e is for a held strain, and d for a free crystal. Both change sign in the inverted crystal.", "The values leave out spin–orbit coupling.", "The remaining notes are on the crystal's structure and ground state.", "The gap in r²SCAN+rVV10 is typically 20 to 30% too narrow, by our tests.", "With spin–orbit coupling a gap in r²SCAN+rVV10 is usually too narrow, so it needn't be nearer the real one than the gap without."], "caution": "Some of these results are doubtful; see the notes after them.", "structure": {"cell": {"a": 12.526, "b": 11.184, "c": 7.513, "beta": 112.79}, "sites": [["Tl", "4a", 0, -0.0022, 0], ["Tl", "4a", 0.0902, 0.2909, 0.4738], ["Tl", "4a", 0.1625, 0.374, 0.9953], ["Tl", "4a", 0.2967, 0.1133, 0.9042], ["Si", "4a", 0.3731, 0.2102, 0.4487], ["S", "4a", 0.2066, 0.1475, 0.2644], ["S", "4a", 0.3523, 0.3484, 0.6271], ["S", "4a", 0.456, 0.2779, 0.2709], ["S", "4a", 0.4693, 0.0641, 0.6211]], "relaxed_in": "r²SCAN+rVV10", "starting_structure": "a calculated one from the Materials Project"}, "values": {"largest_longitudinal_e_C_per_m2": null, "largest_longitudinal_d_pC_per_N": null, "largest_shear_d_pC_per_N": null, "size_of_hydrostatic_d_pC_per_N": null, "largest_longitudinal_g_mV_m_per_N": null, "largest_thickness_coupling_k2_percent": null, "largest_shear_thickness_coupling_k2_percent": null, "largest_clamped_film_e31f_C_per_m2": null, "largest_harvesting_figure_GPa": null, "e_C_per_m2": null, "d_pC_per_N": null}, "ground_state": {"method": "r²SCAN+rVV10", "program": "dft", "energy_above_hull_meV_per_atom": 0, "magnetic_order": "none"}, "notes_on_the_results": {"notes": ["The numbers that follow are only as calculated, and are too unsure to count as results. A small error in the forces would change the coefficients e by more than a quarter, mostly through the vibration at 20 cm⁻¹. That vibration's kinetic energy is 88% Tl and 11% S.", "Piezoelectric stress coefficients, with x along a and y in the plane of a and b: e₁₁ = 0.01, e₁₂ = −0.48, e₁₃ = −0.22, e₁₅ = 0.48, e₂₄ = 0.22, e₂₆ = 0.08, e₃₁ = 0.08, e₃₂ = −0.14, e₃₃ = −0.05 and e₃₅ = −0.11 C/m².", "Elastic constants, with the atoms free and no field: C₁₁ = 31.1, C₁₂ = 15.4, C₁₃ = 23.0, C₂₂ = 34.3, C₂₃ = 16.9, C₃₃ = 34.1, C₄₄ = 12.5, C₅₅ = 9.1, C₆₆ = 7.3, C₁₅ = −0.1, C₂₅ = 4.3, C₃₅ = 2.6 and C₄₆ = 2.5 GPa.", "The longitudinal e is largest in size along (x, y, z) = (−0.77, 0.00, 0.64), at +0.51 C/m². Of that, −0.16 comes from the electrons with the atoms held, and +0.67 from the atoms' shifts.", "The coupling k² of a plate's longitudinal thickness vibration is too unsure to count as a result, since a strain or a vibration is so soft that a small error in its stiffness would change it by more than a quarter. A shear thickness vibration's k² is too unsure to count as a result, since a small error in the forces would change it by more than a quarter.", "A clamped film's transverse coefficient e₃₁,f is too unsure to count as a result, since a small error in the forces would change it by more than a quarter.", "The strain coefficients d are too unsure to count one by one, since together they would change by more than a quarter with C₁₁, C₂₂, … C₆₆ each 1 GPa stiffer and the vibrations stiffer by their likely error. Most of that change comes from the vibrations, the lowest of which is at 20 cm⁻¹. So stiffened, the largest longitudinal d would be 18.6 pC/N, a plate's largest voltage coefficient g would be 72.3 mV m/N and the largest shear coefficient would be 40.2 pC/N. The hydrostatic coefficient is too unsure to count as a result, since a small error in the forces would change it by more than a quarter.", "Those oversensitive figures came out as follows: the longitudinal k² 3.1%, the shear k² 9.3%, e₃₁,f 0.73 C/m², e₃₁,f²/ε 1.7 GPa, the largest longitudinal d 42.3 pC/N, a plate's largest g 128.3 mV m/N, the largest shear coefficient 80.3 pC/N and the hydrostatic coefficient 17.0 pC/N."]}, "run_times": {"this_property": ["r²SCAN+rVV10 finite-difference Γ-point phonons with their ground state (18 atoms, 36 k-points): 3.8 min on 16 vCPUs (AMD EPYC).", "r²SCAN DFPT permittivity and Born charges with their ground state (18 atoms, 36 k-points, further k-points of its own for the field's response): 52 s on 16 vCPUs (AMD EPYC).", "r²SCAN+rVV10 single point with Berry-phase polarisation, 5 runs (18 atoms, 36 k-points): 26 to 60 s each on 4 vCPUs (Intel Xeon), summing to 2.8 min.", "r²SCAN+rVV10 single point with Berry-phase polarisation, 4 runs (18 atoms, 36 k-points): 7 to 11 s each on 16 vCPUs (AMD EPYC), summing to 36 s.", "Together these used 95 vCPU-minutes."]}}